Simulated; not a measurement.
{"formula": "MnAu4Zn", "space_group": "C2/m", "property": "altermagnetism and spin splitting", "method": {"name": "r²SCAN", "program": "dft", "known_error": "Its classing of a given order agreed with a second analysis for all 137 antiferromagnets in our tests, so it is as sure as the calculated order and structure."}, "notes": ["These values belong to the calculated collinear order, which may well not be the real one, and another order would have others.", "In the calculated order, spins are opposed in half of the Mn–Mn pairs at 4.68 Å and in 1/4 at 5.12 Å. The real crystal's pattern can be another.", "The values leave out spin–orbit coupling.", "The remaining notes are on the crystal's structure and ground state.", "r²SCAN can give a metal moments that are too large, or that the real one lacks, and can choose the wrong order."], "caution": "The crystal's structure or ground state is in some doubt; see the notes after the results.", "values": {"is_altermagnet": false, "largest_spin_moment_within_a_sphere_μB": 4.15}, "structure": {"cell": {"a": 4.687, "b": 9.095, "c": 4.679, "beta": 95.37}, "sites": [["Mn", "2a", 0, 0, 0], ["Au", "4g", 0, 0.3425, 0], ["Au", "4h", 0, 0.1571, 0.5], ["Zn", "2d", 0, 0.5, 0.5]], "relaxed_in": "r²SCAN", "starting_structure": "a calculated one from the Alexandria database"}, "ground_state": {"method": "r²SCAN", "program": "dft", "energy_above_hull_meV_per_atom": 21, "magnetic_order": "antiferromagnetic"}, "notes_on_the_results": {"notes": ["It isn't an altermagnet, since a translation takes one spin's atoms to the other's, which makes the two spins' bands the same at every k-point. None of the orders that were searched is one.", "The remaining notes are on the crystal's structure and ground state.", "A non-collinear magnetic order, of which none was calculated, is likely to be lower.", "In its magnetic order, a distortion shifts atoms by up to 0.03 Å, which is averaged out in the structure that is given."]}}